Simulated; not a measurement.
{"formula": "CsRbSn2Bi2", "space_group": "P3m1", "property": "relaxed structure and formation energy", "method": {"name": "r²SCAN+rVV10", "program": "our DFT code"}, "notes": ["A learned potential took the relaxation's first steps, and DFT finished it. No distortion of lower symmetry was looked for, except any that an order of spins or orbitals brings, so the crystal may be unstable against one.", "The values with spin–orbit coupling rest on a further run, with no atom moved. All the others leave it out. In our tests on six compounds, our DFT code and VASP differed by 0.01 eV per atom on average in the coupling's effect on the formation energy.", "The hull is built from a list of measured and predicted phases of these elements, in the same method. Most of those were relaxed by a learned potential and then loosely by DFT, which in a few left the potential's cell as it was.", "Without spin–orbit coupling, which lowers free atoms of Tl, Pb, Bi and Po, the cohesive energy is too high.", "A label such as Sn1 counts that element's sites, in the structure's order.", "Our list of phases has no other structure of this formula, so none was compared.", "Its two gaps alone don't show whether spin–orbit coupling has inverted the bands.", "Without spin–orbit coupling, the gap in r²SCAN+rVV10 of a compound of Pb, Bi or Po can be far wider than the real one, as it is in PbTe and Bi₂Te₃."], "caution": "Some of these results are doubtful; see the notes after them.", "structure": {"cell": {"a": 4.553, "c": 13.837}, "sites": [["Cs", "1a", 0, 0, 0], ["Rb", "1b", "1/3", "2/3", 0.4998], ["Sn", "1c", "2/3", "1/3", 0.3062], ["Sn", "1c", "2/3", "1/3", 0.7926], ["Bi", "1a", 0, 0, 0.6884], ["Bi", "1b", "1/3", "2/3", 0.2019]], "relaxed_in": "r²SCAN+rVV10", "before_relaxation": {"source": "a calculated one from the Open Quantum Materials Database", "space_group": "P3m1", "cell": {"a": 4.616, "c": 13.836}, "sites": [["Cs", "1a", 0, 0, 0], ["Rb", "1b", "1/3", "2/3", 0.4994], ["Sn", "1c", "2/3", "1/3", 0.3042], ["Sn", "1c", "2/3", "1/3", 0.796], ["Bi", "1a", 0, 0, 0.6912], ["Bi", "1b", "1/3", "2/3", 0.1993]]}}, "values": {"formation_energy_eV_per_atom": -0.366, "energy_above_hull_meV_per_atom": 6, "cohesive_energy_eV_per_atom": 2.64, "band_gap_eV": 0.17, "gap_is_direct": false, "least_direct_gap_eV": 0.25, "density_g_per_cm3": 5.84, "volume_Å3_per_atom": 41.4, "magnetic_order": "none", "formation_energy_with_spin_orbit_eV_per_atom": -0.356, "band_gap_with_spin_orbit_eV": 0.14, "least_direct_gap_with_spin_orbit_eV": 0.19, "dimensions_of_bonding": 3, "is_polar": true, "nearest_neighbours_Å": {"Sn–Bi": 3.0, "Rb–Bi": 3.7, "Cs–Bi": 3.84}, "neighbours": {"Cs": "3 Bi at 3.84 Å, 3 Sn at 3.89 Å and 6 Cs at 4.55 Å [1 more Bi at 4.31 Å]", "Rb": "4 Bi (3 at 3.70 and 1 at 4.12 Å), 3 Sn at 3.75 Å and 6 Rb at 4.55 Å", "Sn1": "3 Bi at 3.00 Å and 3 Rb at 3.75 Å", "Sn2": "3 Bi at 3.00 Å and 3 Cs at 3.89 Å", "Bi1": "3 Sn at 3.00 Å and 3 Rb at 3.70 Å", "Bi2": "3 Sn at 3.00 Å and 3 Cs at 3.84 Å"}, "lowest_mixture_of_other_formulas": [{"formula": "CsSnBi", "space_group": "Imm2", "share_of_atoms": 0.5, "formation_energy_eV_per_atom": -0.393, "structure_is_from": "our own calculations"}, {"formula": "RbSnBi", "space_group": "P6_3mc", "share_of_atoms": 0.5, "formation_energy_eV_per_atom": -0.352, "structure_is_from": "Alexandria"}], "energy_above_that_mixture_meV_per_atom": 6}, "notes_on_the_results": {"notes": ["With a gap as narrow as this crystal's, r²SCAN+rVV10 can put the wrong valley lowest, as it does in Ge.", "The formation energy is relative to bcc Cs, bcc Rb, grey Sn and rhombohedral Bi.", "No moments survive from a start with parallel spins.", "The band gap is indirect, from a point near k = (0.05, 0.03, 0) to Γ. At their nearest, the two edges' k-points lie 0.10 Å⁻¹ apart. The least direct gap lies at a point near k = (0.05, 0, 0). Here k is in the reciprocal axes of the conventional cell."], "on_the_method": {"known_error": "On compounds with a large volume per atom in our tests, it missed measured formation enthalpies by 0.06 eV per atom and volumes by 1.7% on average. Its competing phases and elements may have used any of our builds. Put on one zero, their energies agreed within 0.13 meV per atom in nine of ten, but about one magnetic run in fifty ended in another state."}}, "run_times": {"relaxation_and_ground_state": ["The learned potential PET-MAD, first guess at the structure, which DFT may not use (6 atoms): 8 s on 4 vCPUs (AMD EPYC).", "Our DFT code, r²SCAN+rVV10 single point, 4 runs (6 atoms): from 8 s (72 k-points) to 20 s (50 k-points, spin-polarised) on 4 vCPUs (Intel Xeon), summing to 49 s.", "Our DFT code, r²SCAN+rVV10 relaxation, 2 runs (6 atoms): 5 s (144 k-points, 6 steps) and 18 s (192 k-points, 5 steps) on 16 vCPUs.", "Our DFT code, r²SCAN+rVV10 single point with band energies, 4 runs (6 atoms, 144 k-points): from 16 s (bands at 20 k-points) to 37 s (bands at 70 k-points) on 4 vCPUs (Intel Xeon), summing to 86 s.", "Our DFT code, r²SCAN+rVV10+SOC single point with band energies, 2 runs (6 atoms, 72 k-points): 5 s (with a search for the band edges over many further k-points) and 11 s (bands at 10 k-points) on 16 vCPUs.", "Together these used 20 vCPU-minutes."]}}